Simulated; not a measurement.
{"series": "Loss of an alkene from NEt2 in Zn(NEt2)Z, in the gas", "what_changes": "the ligand Z, which stays", "about": "These values are gathered from the members' own records, and the series may have further members that aren't given here. A pair of members is compared in the methods that have both. The methods disagree on it if two put it in opposite orders, each by more than any stated margin, and it's otherwise too close to tell if one is within that margin. Signs are counted likewise. A percentage is null where the mean size is within the margin. Agreement between methods doesn't show that they're right.", "quantities": [{"quantity": "the reaction's enthalpy at 298 K, in kJ/mol", "methods_and_checks": ["Single points, in Gaussian bases, on PBE0-D3(BJ) structures, with shared vibrational and spin–orbit terms. CCSD(T) is in a triple-zeta basis, with MP2's correction to quadruple zeta. A member may never have been made. The check that follows covers only the members that are marked as within it. On 16 measured enthalpies of reductive elimination (of H2, CH4, SiH4 or a halogen, mostly from groups 13 and 14), ωB97M-V is off by a mean of 11 kJ/mol (3.7%), and passes the marks that were set beforehand."], "members": [{"member": "ZnH(NEt2) (Z = H)", "ωB97M-V": 81.0, "PBE0-D3(BJ)": 95.6, "r²SCAN-D4": 89.3, "ωB97M(2)": 85.1, "CCSD(T)": 82.5}, {"member": "ZnMe(NEt2) (Z = Me)", "ωB97M-V": 81.3, "PBE0-D3(BJ)": 95.9, "r²SCAN-D4": 89.5, "ωB97M(2)": 85.2, "CCSD(T)": 81.7}, {"member": "ZnCl(NEt2) (Z = Cl)", "ωB97M-V": 82.7, "PBE0-D3(BJ)": 97.2, "r²SCAN-D4": 90.6, "ωB97M(2)": 86.7, "CCSD(T)": 84.1}, {"member": "Zn(NEt2)2 (Z = NEt2, diethylamido)", "ωB97M-V": 82.9, "PBE0-D3(BJ)": 97.0, "r²SCAN-D4": 90.0, "ωB97M(2)": 85.9, "CCSD(T)": 82.7}], "agreement": {"margin": 4.0, "all methods": {"on_each_member's_sign": {"agree": 4, "disagree": 0}, "on_each_pair's_order": {"agree": 0, "disagree": 0, "too_close_to_tell": 6}}, "PBE0-D3(BJ) against ωB97M-V": {"on_each_member's_sign": {"agree": 4, "disagree": 0}, "on_each_pair's_order": {"agree": 0, "disagree": 0, "too_close_to_tell": 6}, "mean_difference": 14.4, "mean_absolute_difference_as_percent_of_the_mean_size": 17.6, "mean_absolute_difference_in_changes_between_members_as_percent_of_their_mean_size": null}, "r²SCAN-D4 against ωB97M-V": {"on_each_member's_sign": {"agree": 4, "disagree": 0}, "on_each_pair's_order": {"agree": 0, "disagree": 0, "too_close_to_tell": 6}, "mean_difference": 7.87, "mean_absolute_difference_as_percent_of_the_mean_size": 9.6, "mean_absolute_difference_in_changes_between_members_as_percent_of_their_mean_size": null}, "ωB97M(2) against ωB97M-V": {"on_each_member's_sign": {"agree": 4, "disagree": 0}, "on_each_pair's_order": {"agree": 0, "disagree": 0, "too_close_to_tell": 6}, "mean_difference": 3.75, "mean_absolute_difference_as_percent_of_the_mean_size": 4.6, "mean_absolute_difference_in_changes_between_members_as_percent_of_their_mean_size": null}, "CCSD(T) against ωB97M-V": {"on_each_member's_sign": {"agree": 4, "disagree": 0}, "on_each_pair's_order": {"agree": 0, "disagree": 0, "too_close_to_tell": 6}, "mean_difference": 0.775, "mean_absolute_difference_as_percent_of_the_mean_size": 1.1, "mean_absolute_difference_in_changes_between_members_as_percent_of_their_mean_size": null}}}, {"quantity": "the saddle point's enthalpy over the separate reactants at 298 K, in kJ/mol", "methods_and_checks": ["Single points, in Gaussian bases, on PBE0-D3(BJ) structures, with shared vibrational and spin–orbit terms. CCSD(T) is in a triple-zeta basis, with MP2's correction to quadruple zeta. A member may never have been made. The check that follows covers only the members that are marked as within it. A check on 9 measured activation energies (of β-hydride elimination from alkyls of B, Al and Ga, and of the decay of SiH4, Si2H6 and GeH4) missed its marks, as only 5 gave a saddle in PBE0. With ωB97M-V added for such saddles, 9 of the same cases give one, and ωB97M-V is off by a mean of 10 kJ/mol (6.3%), and most on Si2H6, whose saddle lies under its products. Its changes between like molecules are 83% off, and too few are clear for a verdict."], "members": [{"member": "ZnH(NEt2) (Z = H)", "ωB97M-V": 272.1, "PBE0-D3(BJ)": 262.9, "r²SCAN-D4": 261.2, "ωB97M(2)": 274.2, "CCSD(T)": 269.8}, {"member": "ZnMe(NEt2) (Z = Me)", "ωB97M-V": 267.5, "PBE0-D3(BJ)": 258.3, "r²SCAN-D4": 256.1, "ωB97M(2)": 269.1, "CCSD(T)": 265.2}, {"member": "ZnCl(NEt2) (Z = Cl)", "ωB97M-V": 277.9, "PBE0-D3(BJ)": 263.6, "r²SCAN-D4": 256.8, "ωB97M(2)": 277.6, "CCSD(T)": 272.8}, {"member": "Zn(NEt2)2 (Z = NEt2, diethylamido)", "ωB97M-V": 267.3, "PBE0-D3(BJ)": 257.7, "r²SCAN-D4": 254.0, "ωB97M(2)": 267.7, "CCSD(T)": 264.6}], "agreement": {"margin": 4.0, "all methods": {"on_each_member's_sign": {"agree": 4, "disagree": 0}, "on_each_pair's_order": {"agree": 2, "disagree": 1, "too_close_to_tell": 3}}, "PBE0-D3(BJ) against ωB97M-V": {"on_each_member's_sign": {"agree": 4, "disagree": 0}, "on_each_pair's_order": {"agree": 4, "disagree": 0, "too_close_to_tell": 2}, "mean_difference": -10.6, "mean_absolute_difference_as_percent_of_the_mean_size": 3.9, "mean_absolute_difference_in_changes_between_members_as_percent_of_their_mean_size": 43.1}, "r²SCAN-D4 against ωB97M-V": {"on_each_member's_sign": {"agree": 4, "disagree": 0}, "on_each_pair's_order": {"agree": 2, "disagree": 1, "too_close_to_tell": 3}, "mean_difference": -14.2, "mean_absolute_difference_as_percent_of_the_mean_size": 5.2, "mean_absolute_difference_in_changes_between_members_as_percent_of_their_mean_size": 89.3}, "ωB97M(2) against ωB97M-V": {"on_each_member's_sign": {"agree": 4, "disagree": 0}, "on_each_pair's_order": {"agree": 4, "disagree": 0, "too_close_to_tell": 2}, "mean_difference": 0.95, "mean_absolute_difference_as_percent_of_the_mean_size": 0.4, "mean_absolute_difference_in_changes_between_members_as_percent_of_their_mean_size": 23.1}, "CCSD(T) against ωB97M-V": {"on_each_member's_sign": {"agree": 4, "disagree": 0}, "on_each_pair's_order": {"agree": 4, "disagree": 0, "too_close_to_tell": 2}, "mean_difference": -3.1, "mean_absolute_difference_as_percent_of_the_mean_size": 1.1, "mean_absolute_difference_in_changes_between_members_as_percent_of_their_mean_size": 24.2}}}]}